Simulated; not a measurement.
{"formula": "KAgCeF6", "space_group": "P-3", "property": "band gap", "method": {"name": "HSE06, without phonons or spin–orbit coupling, but for the values that name the coupling", "program": "dft", "known_error": "In our three tests on gaps that end in an empty f level, HSE06 without spin–orbit coupling lay 0 to 1.1 eV above the measured optical gap."}, "notes": ["The change that spin–orbit coupling makes to the gap is from HSE06 made self-consistent with it.", "Coordinates of k are in the reciprocal axes of the conventional cell."], "structure": {"cell": {"a": 6.379, "c": 7.599}, "sites": [["K", "2d", "1/3", "2/3", 0.112], ["Ag", "2c", 0, 0, 0.3011], ["Ce", "2d", "1/3", "2/3", 0.6172], ["F", "6g", 0.0835, 0.3982, 0.4038], ["F", "6g", 0.1121, 0.3922, 0.8168]], "relaxed_in": "r²SCAN", "starting_structure": "a guess, made by putting other elements into another crystal's structure, and relaxing or resizing it with learned potentials"}, "values": {"band_gap_eV": 2.32, "gap_type": "direct", "valence_top_at": "Γ", "conduction_bottom_at": "Γ", "least_direct_gap_eV": 2.32, "band_gap_with_spin_orbit_eV": 2.06, "least_direct_gap_with_spin_orbit_eV": 2.06}, "ground_state": {"method": "r²SCAN", "program": "dft", "energy_above_hull_meV_per_atom": 0, "band_gap_eV": 0.91, "magnetic_order": "none"}, "notes_on_the_results": {"notes": ["The valence bands are as high at a point near k = (0.29, −0.18, 0.34), to within 0.01 eV."]}, "run_times": {"this_property": ["HSE06 single point with band energies, 2 runs (18 atoms): 62 s (72 k-points, bands at 1 k-point) and 65 s (36 k-points, bands at 3 k-points) on 16 vCPUs (AMD EPYC).", "r²SCAN+SOC single point with band energies (18 atoms, 4×4×4 k-mesh, with a search for the band edges over many further k-points): 6 s on 16 vCPUs (AMD EPYC).", "HSE06+SOC single point with band energies (18 atoms, 36 k-points, bands at 1 k-point): 4.0 min on 32 vCPUs (Intel Xeon).", "Together these used 2.7 vCPU-hours."]}}